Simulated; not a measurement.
{"formula": "BaNb2O6", "space_group": "Pbam", "property": "point defect", "of": {"defect": "interstitial Nb"}, "method": {"name": "r²SCAN supercell at one k-point, searched from several starting structures in PBEsol, relaxed in VASP, given its energies by single points in our DFT code, corrected for its size, and set against HSE06's band edges", "program": "VASP 6.6.1 for the supercells' structures, with our DFT code for their energies, our DFT code for the band edges and the permittivity, and pydefect 0.10.1 for the correction", "known_error": "This sort of defect wasn't checked systematically, but donors' levels deeper than 0.1 eV were 0.4 eV from measured ones on average, and anion vacancies' 0.6 eV; formation energies were 0.5 eV off for Schottky and Frenkel pairs, nearly all in halides, and a like calculation of neutral oxygen vacancies was 0.8 eV off. All those tests but the oxygen vacancies' had VASP's energies for the supercells, and not our DFT code's. The cells weren't relaxed again in our DFT code, which would usually change the energies only slightly. A capture's relaxation and emission peak are more sensitive to that."}, "notes": ["Charges from +5 to +1 were calculated, in a supercell of 72 atoms whose images lie 9.9 Å apart. There, at one mean-value k-point, away from Γ, VASP relaxed eleven defect structures with PBEsol, and then, with r²SCAN, the best at each charge that the defect held. A relaxation stops, often at its first step in the second functional, once it is predicted to gain under 4 meV more in the first or 8 meV in the second, and that gain is counted. One that runs out of steps may have up to 50 meV left. The size correction (after Kumagai and Oba) uses a static permittivity of 17 to over 200 by axis.", "The remaining notes are on the crystal's structure and ground state.", "A measured crystal that otherwise matches it is reported with a distortion to a lower symmetry, which the calculated one lacks.", "In a wide-gap oxide of Ti, V, Nb, Ta, Mo or W, the gap in r²SCAN is typically 0 to 15% below the measured edge of absorption, by our tests."], "caution": "Some of these results are doubtful; see the notes after them.", "structure": {"cell": {"a": 6.13, "b": 10.47, "c": 3.897}, "sites": [["Ba", "2a", 0, 0, 0], ["Nb", "4h", 0.0447, 0.3483, 0.5], ["O", "4g", 0.0925, 0.3483, 0], ["O", "4h", 0.1136, 0.8048, 0.5], ["O", "4h", 0.1955, 0.5397, 0.5]], "relaxed_in": "r²SCAN", "starting_structure": "a measured one from the Crystallography Open Database"}, "values": {"host_band_gap_eV": 4.08, "stable_charges": [5, 3, 2, 1, 0], "further_charges_may_be_stable": true, "transition_levels": [{"charges": "+5/+3", "above_valence_band_eV": 3.04, "below_conduction_band_eV": 1.04}, {"charges": "+3/+2", "above_valence_band_eV": 3.31, "below_conduction_band_eV": 0.77}, {"charges": "+2/+1", "above_valence_band_eV": 3.65, "below_conduction_band_eV": 0.43}, {"charges": "+1/0", "above_valence_band_eV": null, "below_conduction_band_eV": null}], "formation_energy_with_fermi_level_at_valence_band_top_eV": {"+5": -13.96, "+4": -10.87, "+3": -7.88, "+2": -4.58, "+1": -0.93, "0": null}, "formation_energy_with_fermi_level_in_mid_gap_eV": -3.76, "growth_for_these_energies": {"favours_the_defect": "most", "chemical_potentials_from_elements_at_0_K_eV": {"Nb": -0.77}, "in_equilibrium_with": ["solid BaNb₈O₁₄ from the Materials Project", "solid Ba₉Nb₁₀O₃₀ from the Materials Project"]}, "opposite_growth": {"chemical_potentials_from_elements_at_0_K_eV": {"Nb": -7.82}, "in_equilibrium_with": ["O₂ gas at 1000 K and 1 bar", "solid Ba₅Nb₄O₁₅ from the Materials Project"], "adds_to_formation_energy_eV": 7.05}, "unpaired_electrons": {"+5": 0, "+3": 0, "+2": 1, "+1": 0}, "capture_of_a_carrier": {"charge_before": 3, "captures": "hole", "zero_phonon_line_eV": 2.99, "relaxation_energy_eV": 0.83, "mean_phonon_energy_meV": 68, "huang_rhys_factor": 12.2, "classical_barrier_to_nonradiative_capture_eV": 1.39, "emission_peak_if_radiative_eV": 2.16, "emission_width_at_300_K_eV": 0.6}}, "ground_state": {"method": "r²SCAN", "program": "our DFT code", "energy_above_hull_meV_per_atom": 0, "magnetic_order": "none"}, "notes_on_the_results": {"notes": ["Aligned by the mean electrostatic potential, HSE06's valence-band top lies 0.71 eV below r²SCAN's, and its conduction-band bottom 0.34 eV above r²SCAN's, whose gap is 3.04 eV with the supercell's settings. Unless it is said below, a deep level stays put while those edges move, so its depth changes by that edge's shift.", "The formation energies and levels are from single points in our DFT code with r²SCAN, at the same k-point, on the structures that VASP relaxed: the perfect cell's and the defect's at charges of +5, +4, +3, +2 and +1. The elements' energies are our DFT code's too, as the chemical potentials are. The structures, the spins, the orbitals that decide which states count, the band masses and the relaxation that follows a capture are VASP's. So are r²SCAN's own gap and band edges above, and the energy by which the perfect crystal traps a carrier, which therefore compares only roughly with the energies here.", "The level (+5/+3) takes more than one electron at once, but there the charge +4 lies 0.05 eV higher, so near that a negative U isn't shown. The level (+1/0) isn't settled: at a charge of 0, its electron might trap itself in so polar a crystal, and no distortion that would trap it was calculated. It isn't known whether the defect can turn negative.", "At a charge of +3, it has 6 O at 2.02 to 2.15 Å, and one Ba atom has moved 0.8 Å away from it. At a charge of +2, with one unpaired electron and 60% of the atoms' spin on one Nb, it has 6 O at 2.05 to 2.17 Å. At a charge of +1, it has 6 O at 2.04 to 2.19 Å. At a charge of +5, it has 6 O at 1.95 to 2.12 Å, and one Ba atom has moved 0.9 Å away from it.", "From its element at 0 K, whatever else that would form, it costs 0.77 eV less.", "At a charge of +3 the defect can capture a hole from the valence-band top, which frees 2.99 eV. The atoms then move, by 3.1 amu^½ Å in mass-weighted distance, and give 0.83 eV to phonons, so the emission peaks at 2.16 eV. Of that relaxation, 0.36 eV is the correction for the cell's size, mostly for the ions' polarisation beyond it. The motion and its forces are only those within the cell. By the forces that set off that motion, the phonons' mean energy is 68 meV, and so the Huang–Rhys factor is 12. That makes the band 0.56 eV wide at half its height in the cold, and 0.60 eV at 300 K. The two states' parabolas cross 1.4 eV up, which is the classical barrier to capture without light. Any error in HSE06's gap passes into these energies. This capture is at the level (+4/+3), 2.99 eV above the valence-band top and 1.09 eV below the conduction-band bottom. That isn't among the levels above, since the state at a charge of +4 misses being stable by 0.05 eV where it comes nearest. In that state, with one unpaired electron and 52% of the atoms' spin on one Nb, it has 6 O at 2.01 to 2.12 Å, and one Ba atom has moved 0.8 Å away from it. Stiff modes rule the phonons' mean energy, so the Huang–Rhys factor is a lower bound. The hole is taken from its band's edge, though by this method it first traps itself in this crystal, by 0.45 eV, which would lower the zero-phonon line by as much. In our tests in GaN, this method's emission peaks were 0.15 to 0.9 eV too low.", "Where Nb has a partly filled d or f shell, its levels are less sure, since r²SCAN misplaces such a shell. At a charge of +5 the correction for the cell's size is 1.5 eV. It takes the charge as a point, and hasn't been tested here at so high a charge, so what rests on that state is less sure than usual.", "These further numbers aren't settled. With a calculated band mass of 0.98 free-electron masses, a hydrogen-like model would bind the electron at a charge of 0 by under 0.01 eV.", "These numbers aren't settled, and are only for information. With the Fermi level at the valence-band top, the formation energy came out at 3.15 eV or less at a charge of 0. A bound isn't a run's energy, but that of the next charge with a weakly bound carrier added.", "O₂ is taken as no richer than at 1000 K and 1 bar, and all else is at 0 K. With the Fermi level less than 2.79 eV above the valence-band top its energy is below zero, so it would form until it had pushed the Fermi level back.", "The size correction reaches 1.5 eV, so the energy at a charge of +5 is less sure. Each charge's spin was chosen in PBEsol, at a k-point that splits degenerate levels, so a higher one may be the true one. Only its likeliest places were calculated, so a lower one may have been missed. Only the nearest neighbours are listed, so longer bonds may be left out. In such a compound of Nb, HSE06's gap may be too wide as well as too narrow, and the levels' depths err with it. The edges' error also passes into the formation energies of charged states, and of those with a shallow or localised carrier.", "The remaining notes are on the crystal's structure and ground state.", "The crystal's relaxation began in space group P2_1/c with 18 atoms in the primitive cell, and ended within 0.03 Å of the higher symmetry of space group Pbam."]}, "run_times": {"this_property": ["Our DFT code, r²SCAN single point, 7 runs: from 12 s (18 atoms, 36 k-points) to 43 s (73 atoms, 1 k-point, spin-polarised, charged cell) on 4 vCPUs, summing to 3.2 min.", "Our DFT code, r²SCAN single point (18 atoms, 150 k-points): 9 s on 16 vCPUs (AMD EPYC).", "Our DFT code, HSE06 single point with band energies (18 atoms, 30 k-points, bands at 3 k-points): 81 s on 16 vCPUs (Intel Xeon).", "Our DFT code, r²SCAN single point with band energies (18 atoms, 84 k-points, bands at 4 k-points): 15 s on 4 vCPUs (AMD EPYC).", "Our DFT code, r²SCAN DFPT Γ-point phonons, permittivity and Born charges with their ground state (18 atoms, 36 k-points, 36-point k-mesh for the density and further k-points of its own for the field's response): 37 s on 16 vCPUs (AMD EPYC).", "Our DFT code, r²SCAN DFPT Γ-point phonons with their ground state (18 atoms, 150 k-points): 2.1 min on 16 vCPUs (Intel Xeon).", "pydefect, finite-size charge corrections, 19 runs: 2 to 4 s each on 4 vCPUs, summing to 56 s.", "Its runs, timed or not, include those on the perfect crystal, and any on an element, but not those behind its hull of competing phases."]}}